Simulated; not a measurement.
{"formula": "ZrNbNi", "space_group": "P2_1/m", "property": "plasma frequency and Fermi velocity", "method": {"name": "r²SCAN", "program": "The DFT code and BoltzTraP2 26.3.1", "known_error": "In our tests on 28 metals, its plasma frequencies missed the measured ones by 13% in the median and were mostly too high, most of all in the magnets Fe and FeSn, at 1.7 and 2.6 times the measured."}, "notes": ["BoltzTraP2 interpolated the bands from 1425 irreducible k-points. The sums over the Fermi surface are at 300 K, without spin–orbit coupling. The plasma frequency is Drude's, unscreened. All electrons are taken to have one mean free path λ, which isn't calculated. Correlations that make electrons heavier are left out."], "structure": {"cell": {"a": 3.206, "b": 4.28, "c": 7.535, "beta": 93.61}, "sites": [["Zr", "2e", 0.216, 0.25, 0.1465], ["Nb", "2e", 0.752, 0.25, 0.506], ["Ni", "2e", 0.2825, 0.25, 0.7828]], "relaxed_in": "r²SCAN", "starting_structure": "a calculated one from the Alexandria database"}, "values": {"plasma_frequency_eV": 4.3, "rms_fermi_velocity_1e5_m_per_s": 4.59, "resistivity_times_mean_free_path_1e-16_ohm_m2": 13.8, "lowest_plasma_frequency_eV": 2.69, "highest_plasma_frequency_eV": 4.94, "resistivity_times_mean_free_path_along_best_axis_1e-16_ohm_m2": 11.0, "resistivity_times_mean_free_path_along_worst_axis_1e-16_ohm_m2": 26.7}, "ground_state": {"method": "r²SCAN", "program": "dft", "energy_above_hull_meV_per_atom": 84, "magnetic_order": "none"}, "notes_on_the_results": {"notes": ["The plasma frequency is 4.94 eV along b, 4.89 along a and 2.69 normal to the ab plane, with a root mean square of 4.30. On their own k-mesh, these sums have 0.58 states per eV and atom at the Fermi level.", "The resistivity times λ is 11.0 × 10⁻¹⁶ Ω m² along b, 11.3 along a and 26.7 normal to the ab plane, with a harmonic mean of 13.8."]}, "run_times": {"this_property": ["r²SCAN single point with band energies (6 atoms, 432 k-points, bands at 214 k-points): 44 s on 4 vCPUs (Intel Xeon).", "r²SCAN single point with band energies, 4 runs (6 atoms, 432 k-points): from 11 s (bands at 320 k-points) to 30 s (bands at 1,425 k-points) on 16 vCPUs (Intel Xeon), summing to 65 s.", "BoltzTraP2, band interpolation and Boltzmann transport, 3 runs (6 atoms, 6 bands): from 4 s (561 irreducible k-points) to 10 s (1,425 irreducible k-points) on 4 vCPUs (AMD EPYC), summing to 19 s.", "Together these used 22 vCPU-minutes."]}}